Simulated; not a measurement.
{"formula": "Sr5ZnGa6S15", "space_group": "Ama2", "property": "refractive index and optical absorption", "method": {"name": "r²SCAN by independent particles, moved to HSE06's gap, without excitons, local fields, phonons or spin–orbit coupling", "program": "dft", "known_error": "In our tests on 54 crystals with direct gaps over 1.2 eV, it missed the refractive index measured below the gap by 3% on average, while Abbe numbers were about a quarter too high, and absorption near the edge was often only half the measured."}, "notes": ["The onsets share the error of HSE06's gap. In our tests on 150 semiconductors to which it gave 1 to 4 eV, HSE06 missed the measured gap by 0.3 eV on average, and was up to about 1 eV too narrow in ionic ones.", "The remaining notes are on the crystal's structure and ground state.", "The gap in r²SCAN is typically 20 to 30% too narrow, by our tests."], "values": {"refractive_index_at_long_wavelengths": 2.22, "electronic_permittivity": 4.91, "refractive_index_at_589_nm": 2.3, "refractive_index_at_589_nm_by_polarisation": {"along a": 2.31, "along b": 2.3, "along c": 2.3}, "birefringence_at_long_wavelengths": 0.013, "birefringence_at_589_nm": 0.015, "abbe_number": 20, "onset_of_direct_absorption_at_1_per_μm_eV": 3.68, "onset_above_band_gap_eV": 0.07, "onset_of_direct_absorption_at_10_per_μm_eV": 4.52, "direct_absorption_at_589_nm_per_μm": 0, "efficiency_of_an_ideal_solar_cell_0.5_μm_thick_by_direct_absorption_percent": 0.6}, "structure": {"cell": {"a": 22.425, "b": 18.333, "c": 6.209}, "sites": [["Sr", "4b", 0.25, 0.1507, 0], ["Sr", "8c", 0.111, 0.365, 0.0829], ["Sr", "8c", 0.112, 0.1484, 0.533], ["Zn", "4a", 0, 0, 0.0684], ["Ga", "4b", 0.25, 0.3055, 0.4685], ["Ga", "4b", 0.25, 0.4682, 0.1266], ["Ga", "8c", 0.0285, 0.1937, 0.0105], ["Ga", "8c", 0.1597, 0.4657, 0.6057], ["S", "4b", 0.25, 0.0058, 0.2698], ["S", "4b", 0.25, 0.1835, 0.5057], ["S", "4b", 0.25, 0.3449, 0.1094], ["S", "8c", 0.0014, 0.0962, 0.8228], ["S", "8c", 0.0051, 0.3039, 0.8559], ["S", "8c", 0.0834, 0.0027, 0.3034], ["S", "8c", 0.1289, 0.2013, 0.0522], ["S", "8c", 0.1582, 0.3428, 0.5858], ["S", "8c", 0.1677, 0.018, 0.7752]], "relaxed_in": "r²SCAN", "starting_structure": "a calculated one from the Open Quantum Materials Database"}, "ground_state": {"method": "r²SCAN", "program": "dft", "energy_above_hull_meV_per_atom": 28, "magnetic_order": "none"}, "notes_on_the_results": {"notes": ["Every transition is moved up by 0.60 eV, which makes the least direct gap 3.61 eV, as in HSE06. That is also its band gap.", "The transition across r²SCAN's least direct gap, at Γ, is allowed: its Kane energy 2|p|²/m is 2.63 eV, as a mean over polarisations (0.03 along a, 2.7 along b and 5.2 along c). That is summed over the 3 transitions within about 0.03 eV of the lowest.", "Some polarisation reaches 1 per μm at 3.63 eV, and at 3.79 eV all of them do, a spread of 0.16 eV. By axis, it is first reached at 3.79 eV along a, 3.68 eV along b and 3.63 eV along c.", "Up to 11 eV, the mean ε₂, smoothed by 0.1 eV, has a peak of 9.3 at 7.2 eV."]}, "run_times": {"this_property": ["HSE06 single point with band energies (54 atoms, 5 k-points, bands at 5 k-points): 1.8 min on 32 vCPUs (Intel Xeon).", "r²SCAN single point with independent-particle optics (54 atoms, 20 k-points, 514 bands, k·p interpolation between the k-points): 2.2 min on 16 vCPUs (AMD EPYC).", "r²SCAN single point with independent-particle optics (54 atoms, 20 k-points, 1 k-point for the optics, 154 empty bands): 78 s on 16 vCPUs (AMD EPYC).", "Together these used 1.9 vCPU-hours."]}}